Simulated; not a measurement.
{"material": "amorphous Si₇₃La₂₇ oxide", "nominal_atomic_percent": {"La": 9.42, "O": 65.1, "Si": 25.48}, "how_its_cells_were_made": "The learned potential PET-MAD-S 1.6 cooled 6 melts of about 102 atoms (starting temperature 3300 to 4100 K) at 73 to 90 K/ps, with its pressure corrected to DFT's, to 45% of their starting temperature, and then to 300 K in a few ps. VASP, in r²SCAN+rVV10 without spin, then relaxed each glass's atoms and volume at 0 K. Springs kept the hot anions from pairing. So fast a quench leaves more disorder than a real glass has, and the composition may really crystallise or unmix.", "cells": 6, "density": {"method": "The volume that VASP's r²SCAN+rVV10 gave after the learned potential's quench.", "known_error": "It was 4% from the measured density (root mean square) in 45 oxide glasses and dense films.", "g_per_cm3": 3.57}, "thermal_conductivity": {"method": "Calculated by the harmonic theory of Allen and Feldman, in r²SCAN+rVV10 without spin, by our plane-wave PAW DFT code. That relaxed each cell's atoms again at its volume, to 0.003 eV/Å, and found its force constants by perturbation theory, at 500 eV and Γ. They were interpolated to 4×4×4 wavevectors, with the long-ranged forces of the Born charges. A mode's diffusivity sums its couplings to the others by the heat flux, and we gave that sum's delta function a Gaussian's standard deviation of 1.3 to 1.4 meV, which is four spacings of the lower half of the modes. The modes have Bose–Einstein statistics, and the structure is frozen at every temperature. Anharmonicity, the long free paths of sound waves, any electrons' heat and a film's interfaces are left out.", "known_error": "It usually reads low, and it failed its check on films. For about 55 bulk oxide glasses at room temperature, it gave a median 0.8 of the measured value, and 0.65 to 1.1 for eight in ten. About a quarter of those were measured as diffusivities, which we multiplied by our own heat capacities. For 19 oxide and nitride films the median was 0.8 too, but that range was 0.5 to 1.6, and it predicted the changes between one laboratory's films no better than assuming none. In–Zn and In–Ga–Zn oxides read 0.45 to 0.75, and no oxide of Hf or Zr could be checked. Other temperatures are nearly unchecked, and the cold values can be much lower still, as Si₃N₄'s was at 100 K.", "numerical_tests": "In tests on three to fourteen oxide cells each, other k-points, a higher cutoff or HSE06 moved the value at 300 K by under 2%. Twice the atoms moved Al₂O₃'s by 2%, and SiO₂'s by −1 ± 8%. VASP's force constants, with our own sum, agreed within 3% in two cells.", "cautions": ["Some of these results are doubtful; see the notes after them."], "at_300_k_w_per_m_k": 0.679, "its_standard_error_over_the_cells": 0.01, "by_cell_at_300_k_w_per_m_k": {"1": 0.699, "2": 0.706, "3": 0.675, "4": 0.71, "5": 0.629, "6": 0.655}, "thermal_diffusivity_at_300_k_mm2_per_s": 0.361, "by_temperature_w_per_m_k": {"100 K": 0.366, "150 K": 0.486, "200 K": 0.571, "250 K": 0.632, "300 K": 0.679, "400 K": 0.745, "500 K": 0.787, "600 K": 0.815}, "notes_on_the_results": {"cautions": ["In cell 3, some interpolated modes away from Γ are imaginary, and are left out."]}}, "minimum_thermal_conductivity": {"method": "Cahill and Pohl's formula, for comparison, with the speeds of sound from Voigt's averages of VASP's r²SCAN+rVV10 elastic constants. For those a learned potential proposed how the ions follow a strain.", "known_error": "For about 75 oxides and nitrides, the value at 300 K was a median 1.0 times the measured one, and 0.7 to 1.6 for eight in ten. Such cells' Young's moduli average about a fifth under the measured ones, so the speeds are probably a tenth low.", "longitudinal_and_transverse_speeds_km_per_s": [4.91, 2.75], "at_300_k_w_per_m_k": 0.89, "at_high_temperature_w_per_m_k": 0.98}, "thermodynamics": {"method": "Our harmonic sums over the same r²SCAN+rVV10 modes of our DFT code, at constant volume.", "known_error": "They weren't checked against measurements. They leave out anharmonicity, expansion, the glass transition and the configurational entropy.", "heat_capacity_j_per_g_k": {"100 K": 0.217, "150 K": 0.321, "200 K": 0.403, "250 K": 0.471, "300 K": 0.526, "400 K": 0.608, "500 K": 0.663, "600 K": 0.7}, "vibrational_entropy_at_300_k_j_per_k_and_mole_of_atoms": 17.2, "zero_point_energy_mev_per_atom": 91.4}, "vibrations": {"method": "Our sums over the same harmonic r²SCAN+rVV10 modes and Allen–Feldman diffusivities of our DFT code, with the cells pooled. A participation ratio is 1 where all atoms share a mode's energy equally.", "known_error": "They weren't checked against measurements. In four cells of various glasses, VASP's wavenumbers agreed within about 5 cm⁻¹ (root mean square). So small a cell describes the lowest band poorly, and overstates a localised mode's participation ratio.", "columns": ["per cent of the modes", "their mean diffusivity in mm²/s", "per cent of the conductivity at 300 K", "their mean participation ratio at Γ", "per cent of the infrared intensity at Γ, by the Born charges of every cell"], "by_wavenumber_per_cm": {"0 to 100": [9.2, 0.65, 25.2, 0.22, 0.7], "100 to 200": [15.1, 0.438, 27.0, 0.38, 3.8], "200 to 300": [12.6, 0.323, 15.5, 0.42, 4.7], "300 to 400": [12.3, 0.306, 12.7, 0.42, 5.7], "400 to 500": [11.9, 0.302, 10.6, 0.43, 10.9], "500 to 600": [6.2, 0.193, 3.1, 0.33, 3.3], "600 to 700": [4.1, 0.153, 1.2, 0.27, 2.8], "700 to 800": [5.4, 0.174, 1.5, 0.23, 4.3], "800 to 900": [3.2, 0.076, 0.3, 0.11, 7.3], "900 to 1000": [7.4, 0.14, 1.0, 0.15, 24.3], "1000 to 1100": [8.3, 0.227, 1.3, 0.21, 22.9], "1100 to 1200": [4.0, 0.255, 0.6, 0.12, 8.5], "1200 to 1300": [0.3, 0.135, 0.0, 0.03, 0.6]}}, "dielectric_response": {"method": "Perturbation theory in r²SCAN+rVV10 by our DFT code, on a shifted 2×2×2 mesh, with the ions' part from the harmonic modes at Γ. One soft mode can dominate that part in a cell, so these are medians over every cell.", "known_error": "These weren't themselves checked against measurements. In 356 oxide cells both constants were a median 2% above those of a method in VASP, whose static constant erred by about 25% against measured oxides. That one was 1.6 to 1.8 times too high for five of nine films with much La or Zr, and only 0.4 to 0.6 of the four highest measured constants, those of Nb₂O₅, SrTa₂O₆, LaLuO₃ and a bismuth borate.", "electronic_dielectric_constant": 2.74, "static_dielectric_constant": 8.82, "mean_born_charges_e": {"La": 3.91, "O": -1.85, "Si": 3.27}}, "run_times": ["r²SCAN+rVV10 relaxation, perturbation theory with a field and Allen–Feldman sums in our DFT code, 6 runs (98 to 103 atoms): 352 to 582 s each on 16 vCPUs (AMD EPYC)."]}